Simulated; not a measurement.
{"formula": "Cu2TiGa", "space_group": "F-43m", "property": "relaxed structure and formation energy", "method": {"name": "r²SCAN", "program": "dft", "known_error": "On alloys and other crystals with few anions or none in our tests, it missed measured formation enthalpies by 0.05 eV per atom and volumes by 1.5% on average. Its competing phases and elements may have used any of our builds. Put on one zero, their energies agreed within 0.13 meV per atom in nine of ten, but about one magnetic run in fifty ended in another state."}, "notes": ["A learned potential took the relaxation's first steps, and DFT finished it. No distortion of lower symmetry was looked for, except any that an order of spins or orbitals brings, so the crystal may be unstable against one.", "The hull is built from a list of measured and predicted phases of these elements, in the same method. Most of those were relaxed by a learned potential and then loosely by DFT, which in a few left the potential's cell as it was.", "In our tests the cohesive energies of 22 transition metals missed by 0.4 eV per atom on average, and a compound carries its elements' errors in proportion.", "The states at the Fermi level are averaged over about 0.1 eV.", "A label such as Cu1 counts that element's sites, in the structure's order.", "The formation energy is relative to fcc Cu, ω-Ti (lower in r²SCAN than its usual form) and α-Ga."], "values": {"formation_energy_eV_per_atom": -0.203, "energy_above_hull_meV_per_atom": 81, "cohesive_energy_eV_per_atom": 4.03, "band_gap_eV": 0.0, "states_at_fermi_level_per_eV_per_atom": 0.51, "unenhanced_sommerfeld_coefficient_mJ_per_K2_per_mol_of_atoms": 1.21, "density_g_per_cm3": 7.6, "volume_Å3_per_atom": 13.37, "magnetic_order": "none", "dimensions_of_bonding": 3, "is_polar": false, "nearest_neighbours_Å": {"Cu–Cu": 2.59, "Cu–Ga": 2.59, "Cu–Ti": 2.59}, "neighbours": {"Cu1": "4 Cu at 2.59 Å, 4 Ga at 2.59 Å and 6 Ti at 2.99 Å", "Cu2": "4 Cu at 2.59 Å, 4 Ti at 2.59 Å and 6 Ga at 2.99 Å", "Ti": "10 Cu (4 at 2.59 and 6 at 2.99 Å) and 4 Ga at 2.59 Å", "Ga": "10 Cu (4 at 2.59 and 6 at 2.99 Å) and 4 Ti at 2.59 Å"}, "lowest_mixture_of_other_formulas": [{"formula": "TiCuGa", "space_group": "P6_3/mmc", "share_of_atoms": 0.75, "formation_energy_eV_per_atom": -0.379, "structure_is_by_analogy": true}, {"formula": "Cu", "share_of_atoms": 0.25}], "energy_above_that_mixture_meV_per_atom": 81}, "structure": {"cell": {"a": 5.98}, "sites": [["Cu", "4a", 0, 0, 0], ["Cu", "4c", 0.25, 0.25, 0.25], ["Ti", "4b", 0.5, 0.5, 0.5], ["Ga", "4d", 0.75, 0.75, 0.75]], "relaxed_in": "r²SCAN", "before_relaxation": {"source": "a calculated one from the Open Quantum Materials Database", "space_group": "F-43m", "cell": {"a": 6.018}, "sites": [["Cu", "4a", 0, 0, 0], ["Cu", "4c", 0.25, 0.25, 0.25], ["Ti", "4b", 0.5, 0.5, 0.5], ["Ga", "4d", 0.75, 0.75, 0.75]]}}, "notes_on_the_results": {"notes": ["Another structure of this formula, one from the Materials Project in space group Fm-3m, lies 62 meV per atom below the crystal. That structure has a formation energy of −0.265 eV per atom and 13.3 Å³ per atom, and is listed with 4 atoms in its primitive cell. On its own mesh of k-points, that structure's gap is zero in r²SCAN.", "No lower state came from starting with parallel or opposed spins."]}, "run_times": {"relaxation_and_ground_state": ["The learned potential PET-MAD, first guess at the structure, which DFT may not use (4 atoms): 13 s on 4 vCPUs (Intel Xeon).", "r²SCAN single point, 8 runs: from 4 s (4 atoms, 9×9×9 k-mesh, spin-polarised, light settings) to 25 s (8 atoms, 432 k-points, spin-polarised, light settings) on 4 vCPUs (Intel Xeon), summing to 85 s.", "r²SCAN relaxation, 2 runs (4 atoms, 4 steps): 6 s (9×9×9 k-mesh) and 23 s (16×16×16 k-mesh) on 4 vCPUs (Intel Xeon).", "r²SCAN single point with band energies (4 atoms, 9×9×9 k-mesh, bands at 145 k-points): 6 s on 4 vCPUs (Intel Xeon).", "Together these used 8.9 vCPU-minutes."]}}